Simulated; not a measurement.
{"formula": "Sr6YAl(BO3)6", "space_group": "R-3", "property": "Bader charges", "method": {"name": "r²SCAN, with Bader's analysis of the density", "program": "our DFT code", "known_error": "In our tests on over 100 crystals, our DFT code's and VASP's mean charges of an element differed by 0.01 e in the median, and by about 0.3 e at most, in perchlorates, where our DFT code's match a calculation with all the electrons."}, "notes": ["Sites are numbered by element in the order of the structure's list, and are given only where an element's atoms differ by 0.05 e or more.", "A Bader charge is not an oxidation state: in a salt it's usually smaller, and in an alloy it also counts how the atoms share the space.", "Our own script averages the atoms' charges, and gives any maximum of the density on a bond between two like atoms of a non-metal or metalloid to those atoms.", "The remaining notes are on the crystal's structure and ground state.", "The gap in r²SCAN is typically 20 to 30% too narrow, by our tests."], "structure": {"cell": {"a": 12.164, "c": 9.089}, "sites": [["Sr", "18f", 0.042, 0.4725, 0.3045], ["Y", "3a", 0, 0, 0], ["Al", "3b", 0, 0, 0.5], ["B", "18f", 0.0573, 0.1901, 0.244], ["O", "18f", 0.0088, 0.2633, 0.195], ["O", "18f", 0.0312, 0.8701, 0.151], ["O", "18f", 0.0413, 0.1494, 0.3884]], "relaxed_in": "r²SCAN", "starting_structure": "a calculated one from the Materials Cloud three-dimensional crystals database, as copied in the data set Massive Atomic Diversity"}, "values": {"mean_charges_e": {"Sr": 1.65, "Y": 2.29, "Al": 2.61, "B": 2.39, "O": -1.62}, "charges_of_unlike_sites_e": {"O1": -1.62, "O2": -1.59, "O3": -1.65}, "mean_basin_volumes_Å3": {"Sr": 16.3, "Y": 12.2, "Al": 3.2, "B": 1.5, "O": 14.8}}, "ground_state": {"method": "r²SCAN", "program": "our DFT code", "energy_above_hull_meV_per_atom": 0, "magnetic_order": "none"}, "run_times": {"this_property": ["Our DFT code, r²SCAN single point with Bader charges (32 atoms, 100 k-points): 11 s on 16 vCPUs (AMD EPYC)."]}}